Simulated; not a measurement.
{"formula": "Ce4B4At5", "space_group": "C2/m", "property": "relaxed structure and formation energy", "method": {"name": "r²SCAN+rVV10", "program": "dft", "known_error": "On compounds with a large volume per atom in our tests, it missed measured formation enthalpies by 0.06 eV per atom and volumes by 1.7% on average."}, "notes": ["A learned potential took the relaxation's first steps, and DFT finished it. No distortion of lower symmetry was looked for, except any that an order of spins or orbitals brings, so the crystal may be unstable against one.", "The hull is built from a list of measured and predicted phases of these elements, in the same method. Most of those were relaxed by a learned potential and then loosely by DFT, which in a few left the potential's cell as it was.", "A label such as Ce1 counts that element's sites, in the structure's order.", "Our list of phases has no other structure of this formula, so none was compared.", "Nearly all the compounds of At from which the hull is built are copies of like elements' compounds, so a missing competing phase is likelier than usual.", "r²SCAN leaves the 4f electron of trivalent Ce at the Fermi level, which can make an insulator a metal. A partly filled 4f shell has several states in r²SCAN, and a calculation can end in one that is up to 0.1 eV per atom above the lowest. Spin–orbit coupling, left out unless a result names it, is strong in At. In our r²SCAN tests it raised four astatides' formation energies by 0.2 eV per At atom, lowered KAtF₄'s by as much, and narrowed the astatides' gaps by up to 0.9 eV.", "Astatine has no stable isotope, so this crystal is radioactive.", "Its gap is called direct or indirect in the zone of the magnetic cell, which is twice as large as the crystal's primitive cell and folds its bands.", "Beside the open 4f shell of trivalent Ce, Eu or Yb, the gap in r²SCAN+rVV10 usually opens at the 4f levels, and was 4 to 8 times too narrow in our tests on five oxides.", "r²SCAN+rVV10 can choose the wrong magnetic order, or give one to a crystal that really has none.", "The moment on Ce is the spin alone, without the orbital moment, which opposes the spin and is usually larger."], "caution": "Some of these results are doubtful; see the notes after them.", "values": {"formation_energy_eV_per_atom": -1.05, "energy_above_hull_meV_per_atom": 0, "band_gap_eV": 0.09, "gap_is_direct": false, "least_direct_gap_eV": 0.2, "density_g_per_cm3": 6.6, "volume_Å3_per_atom": 32.0, "magnetic_order": "antiferromagnetic", "kind_of_order_is_decided_in_this_method": false, "net_moment_μB_per_formula_unit": 0.0, "dimensions_of_bonding": 3, "is_polar": false, "nearest_neighbours_Å": {"B–B": 1.6, "Ce–B": 2.63, "Ce–At": 3.31}, "neighbours": {"Ce1": "4 B (1 at 2.65, 1 at 2.66 and 2 at 2.82 Å) and 5 At (2 at 3.37, 2 at 3.40 and 1 at 3.63 Å)", "Ce2": "4 B (2 at 2.63 and 2 at 2.66 Å) and 4 At (1 at 3.31, 1 at 3.34 and 2 at 3.44 Å)", "B1": "3 B (1 at 1.60 and 2 at 1.68 Å) and 4 Ce (2 at 2.63 and 2 at 2.82 Å)", "B2": "3 B (2 at 1.68 and 1 at 1.95 Å, the nearest two 109° apart) and 4 Ce (1 at 2.65 and 3 at 2.66 Å)", "At1 and At3": "4 Ce at 3.34 to 3.63 Å", "At2": "3 Ce (1 at 3.31 and 2 at 3.37 Å)"}, "lowest_mixture_of_other_formulas": [{"formula": "CeAt2", "space_group": "I4/mmm", "share_of_atoms": 0.577, "formation_energy_eV_per_atom": -1.29, "structure_is_by_analogy": true}, {"formula": "CeB4", "space_group": "P4/mbm", "share_of_atoms": 0.385, "formation_energy_eV_per_atom": -0.67, "structure_is_from": "the Materials Project"}, {"formula": "Ce", "share_of_atoms": 0.038}], "energy_above_that_mixture_meV_per_atom": -48}, "structure": {"cell": {"a": 19.459, "b": 4.337, "c": 10.328, "beta": 107.32}, "sites": [["Ce", "4i", 0.133, 0, 0.0655], ["Ce", "4i", 0.4924, 0, 0.7535], ["B", "4g", 0, 0.315, 0], ["B", "4i", 0.0024, 0, 0.0955], ["At", "2c", 0, 0, 0.5], ["At", "4i", 0.3144, 0, 0.6745], ["At", "4i", 0.3278, 0, 0.156]], "relaxed_in": "r²SCAN+rVV10", "before_relaxation": {"source": "a guess, made by putting other elements into another crystal's structure, with its cell estimated from like compounds, by learned potentials and a fit to DFT's volumes", "space_group": "C2/m", "cell": {"a": 19.673, "b": 4.396, "c": 10.498, "beta": 106.72}, "sites": [["Ce", "4i", 0.1343, 0, 0.0658], ["Ce", "4i", 0.4939, 0, 0.7542], ["B", "4g", 0, 0.315, 0], ["B", "4i", 0.0019, 0, 0.0941], ["At", "2c", 0, 0, 0.5], ["At", "4i", 0.319, 0, 0.685], ["At", "4i", 0.3277, 0, 0.149]]}}, "notes_on_the_results": {"notes": ["The formation energy is relative to fcc Ce, α-rhombohedral B and solid At₂ (a calculated form, as the solid has never been made).", "The relaxed crystal is itself among the listed phases, one built by analogy with a form of La₄B₄I₅.", "The magnetic order is undecided, since the states that were compared may fill their orbitals differently.", "Its bands and formation energy have no values with spin–orbit coupling, since the run with it ended with other moments than the run without, which may or may not be the coupling's doing. In r²SCAN+rVV10 their gaps are 0.05 eV with it and 0.06 eV without it, on their own k-mesh."]}, "run_times": {"relaxation_and_ground_state": ["The learned potential PET-MAD, first guess at the structure, which DFT may not use (13 atoms): 14 s on 4 vCPUs (AMD EPYC).", "r²SCAN+rVV10 single point (13 atoms, 24 k-points, spin-polarised): 9.1 min on 4 vCPUs (AMD EPYC).", "r²SCAN+rVV10 single point, 33 runs: from 80 s (13 atoms, 96 k-points, light settings) to 57 min (26 atoms, 60 k-points, spin-polarised, light settings) on 16 vCPUs (Intel Xeon), summing to 11 h.", "r²SCAN+rVV10 single point, 2 runs (26 atoms, 120 k-points, spin-polarised): 1.8 to 3.1 h each on 32 vCPUs (Intel Xeon).", "r²SCAN+rVV10 relaxation, with its SCF unconverged, 4 runs (spin-polarised): from 4.8 min (13 atoms, 108 k-points) to 9.7 min (26 atoms, 36 k-points) on 16 vCPUs, summing to 26 min.", "r²SCAN+rVV10 relaxation, 4 runs (spin-polarised): from 39 min (13 atoms, 225 k-points, 9 steps) to 73 min (26 atoms, 36 k-points, 8 steps) on 32 vCPUs (Intel Xeon), summing to 3.3 h.", "r²SCAN+rVV10 relaxation (13 atoms, 240 k-points, spin-polarised, 8 steps): 23 min on 16 vCPUs (Intel Xeon).", "r²SCAN+rVV10 single point, with its SCF unconverged, 2 runs (26 atoms, 120 k-points, spin-polarised): 20 to 38 min each on 16 vCPUs (Intel Xeon).", "r²SCAN+rVV10 single point with band energies, with its SCF unconverged, 4 runs (26 atoms, 120 k-points, spin-polarised): from 19 min (bands at 29 k-points) to 34 min (bands at 77 k-points) on 16 vCPUs (Intel Xeon), summing to 1.9 h.", "r²SCAN+rVV10 single point with band energies, 2 runs (26 atoms, 120 k-points, spin-polarised): 58 min (bands at 77 k-points) and 60 min (bands at 29 k-points) on 32 vCPUs (Intel Xeon).", "r²SCAN+rVV10 single point with band energies (26 atoms, 18 k-points, bands at 11 k-points, spin-polarised): 36 min on 16 vCPUs (Intel Xeon).", "r²SCAN+rVV10+SOC single point with band energies, with its SCF unconverged, 3 runs (26 atoms, 18 k-points, bands at 11 k-points): 60 min to 4.7 h each on 16 vCPUs, summing to 8.7 h.", "r²SCAN+rVV10+SOC single point with band energies (26 atoms, 18 k-points, bands at 11 k-points): 2.4 h on 32 vCPUs (Intel Xeon).", "Together these used 778 vCPU-hours."]}}